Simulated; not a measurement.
{"formula": "K2TlRh3F12", "space_group": "R-3m", "property": "Bader charges", "method": {"name": "r²SCAN, with Bader's analysis of the density", "program": "our DFT code", "known_error": "In our tests on over 100 crystals, our DFT code's and VASP's mean charges of an element differed by 0.01 e in the median, and by about 0.3 e at most, in perchlorates, where our DFT code's match a calculation with all the electrons."}, "notes": ["Sites are numbered by element in the order of the structure's list, and are given only where an element's atoms differ by 0.05 e or more.", "A Bader charge is not an oxidation state: in a salt it's usually smaller, and in an alloy it also counts how the atoms share the space.", "Our own script averages the atoms' charges, and gives any maximum of the density on a bond between two like atoms of a non-metal or metalloid to those atoms.", "The values leave out spin–orbit coupling.", "The remaining notes are on the crystal's structure and ground state.", "In our tests on compounds of Rh, Ir, Pd, Pt or Au with oxygen or a halogen, the gap in r²SCAN was typically 30 to 50% narrower than HSE06's, which may itself be too wide."], "structure": {"cell": {"a": 7.325, "c": 18.51}, "sites": [["K", "6c", 0, 0, 0.3735], ["Tl", "3a", 0, 0, 0], ["Rh", "9d", 0.5, 0, 0.5], ["F", "18h", 0.1367, 0.8633, 0.1449], ["F", "18h", 0.1366, 0.8634, 0.7295]], "relaxed_in": "r²SCAN", "starting_structure": "a calculated one from the Alexandria database"}, "values": {"mean_charges_e": {"K": 0.93, "Tl": 0.9, "Rh": 1.69, "F": -0.65}, "charges_of_unlike_sites_e": {"F1": -0.62, "F2": -0.69}, "mean_basin_volumes_Å3": {"K": 22.9, "Tl": 26.0, "Rh": 12.1, "F": 14.7}}, "ground_state": {"method": "r²SCAN", "program": "our DFT code", "energy_above_hull_meV_per_atom": 30, "magnetic_order": "none"}, "run_times": {"this_property": ["Our DFT code, r²SCAN single point with Bader charges (18 atoms, 5×5×5 k-mesh): 22 s on 4 vCPUs (Intel Xeon)."]}}